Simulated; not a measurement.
{"formula": "Rb2Cr2O7", "space_group": "P2_1/c", "property": "spin–orbit splittings at the band edges", "method": {"name": "r²SCAN with spin–orbit coupling", "program": "dft", "known_error": "In our tests on 11 semiconductors with no atom heavier than tellurium, r²SCAN's split-off energies were typically 5% under the measured ones (in Carrier and Wei, arXiv:cond-mat/0403409), while its gaps are usually too narrow, and its spin splittings have had only one test against measurement (Sakano et al., arXiv:1205.3005)."}, "notes": ["The bands, and so the gap, were made self-consistent with spin–orbit coupling, with no atom moved.", "The crystal has an inversion, which with time reversal keeps every level twofold, so no band's spins are split.", "Coordinates of k are in the reciprocal axes of the conventional cell.", "The remaining notes are on the crystal's structure and ground state.", "In a chromate or an alkali metal's vanadate, the gap in r²SCAN can be too wide, as four were by 15 to 23% in our tests."], "structure": {"cell": {"a": 7.678, "b": 7.616, "c": 15.233, "beta": 116.19}, "sites": [["Rb", "4e", 0.0157, 0.1178, 0.1574], ["Rb", "4e", 0.4393, 0.7278, 0.6376], ["Cr", "4e", 0.1003, 0.1636, 0.4186], ["Cr", "4e", 0.4928, 0.2128, 0.6089], ["O", "4e", 0.0203, 0.7088, 0.5438], ["O", "4e", 0.0326, 0.5036, 0.143], ["O", "4e", 0.1713, 0.2234, 0.8508], ["O", "4e", 0.3083, 0.0816, 0.5205], ["O", "4e", 0.3608, 0.5847, 0.807], ["O", "4e", 0.3953, 0.1521, 0.1557], ["O", "4e", 0.3952, 0.6799, 0.4414]], "relaxed_in": "r²SCAN", "starting_structure": "a measured one from the Crystallography Open Database"}, "values": {"r²SCAN_gap_without_the_coupling_eV": 3.13, "r²SCAN_gap_with_the_coupling_eV": 3.13, "valence_top_at": "near k = (0.04, 0.46, −0.08)", "conduction_bottom_at": "near k = (0, 0.33, 0)", "valence_spin_splitting_meV": 0, "valence_spin_splitting_coefficient_α_eV_Å": 0, "conduction_spin_splitting_meV": 0, "conduction_spin_splitting_coefficient_α_eV_Å": 0}, "ground_state": {"method": "r²SCAN", "program": "dft", "energy_above_hull_meV_per_atom": 0, "magnetic_order": "none"}, "notes_on_the_results": {"notes": ["Without the coupling, neither edge is a threefold level that lies clear of the other bands, so no split-off energy is given."]}, "run_times": {"this_property": ["r²SCAN+SOC single point with band energies (44 atoms, 12 k-points, with a search for the band edges over many further k-points): 41 s on 16 vCPUs (Intel Xeon)."]}}